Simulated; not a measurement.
{"formula": "Rb2(H3PO4)(SeO4)", "space_group": "Pc", "property": "infrared spectrum", "method": {"name": "r²SCAN, from the harmonic vibrations at Γ and the Born charges", "program": "dft", "known_error": "In our tests of r²SCAN on 200 measured infrared and Raman lines of 41 crystals, half of the frequencies were within 1.6% and nine in ten within 7%, soft ones worst, but no intensity was compared with a measurement."}, "notes": ["By symmetry, the optical modes are 43A′ + 44A″, seen in both Raman and infrared spectra.", "Only a few kinds of bond are examined in naming a mode's motion, so it may also stretch others.", "The lines are at their harmonic, transverse frequencies. Stability away from Γ wasn't calculated. Intensities are areas, averaged over directions and for a mole of the formula as it's written. A relative one has the largest as 100. Brackets give the direction of the field that is absorbed. Only the main shares of the kinetic energy are given.", "The remaining notes are on the crystal's structure and ground state.", "The gap in r²SCAN is typically 20 to 30% too narrow, by our tests."], "caution": "Some of these results are doubtful; see the notes after them.", "values": {"infrared_active_lines": 87, "strongest_line_cm-1": 2408, "its_intensity_km_per_mol": 5895, "total_intensity_km_per_mol": 19020, "highest_polar_longitudinal_frequency_cm-1": 2778, "lines": [{"frequency_cm-1": 23, "symmetry": "A′ (⊥ b)", "relative_intensity": 0, "raman_active": true, "kinetic_energy": "Rb 47%, O 29%, Se 17%"}, {"frequency_cm-1": 40, "symmetry": "A″ (∥ b)", "relative_intensity": 0, "raman_active": true, "kinetic_energy": "Rb 50%, O 25%, Se 20%"}, {"frequency_cm-1": 44, "symmetry": "A″ (∥ b)", "relative_intensity": 0, "raman_active": true, "kinetic_energy": "Rb 48%, O 31%"}, {"frequency_cm-1": 50, "symmetry": "A′ (⊥ b)", "relative_intensity": 0, "raman_active": true, "kinetic_energy": "Rb 51%, O 28%"}, {"frequency_cm-1": 60, "symmetry": "A″ (∥ b)", "relative_intensity": 0, "raman_active": true, "kinetic_energy": "O 48%, Rb 33%"}, {"frequency_cm-1": 61, "symmetry": "A″ (∥ b)", "relative_intensity": 0, "raman_active": true, "kinetic_energy": "Rb 49%, O 29%, Se 16%"}, {"frequency_cm-1": 65, "symmetry": "A′ (⊥ b)", "relative_intensity": 0, "raman_active": true, "kinetic_energy": "Rb 66%, O 28%"}, {"frequency_cm-1": 69, "symmetry": "A′ (⊥ b)", "relative_intensity": 0, "raman_active": true, "kinetic_energy": "Rb 76%, O 16%"}, {"frequency_cm-1": 72, "symmetry": "A″ (∥ b)", "relative_intensity": 0, "raman_active": true, "kinetic_energy": "Rb 64%, O 32%"}, {"frequency_cm-1": 73, "symmetry": "A′ (⊥ b)", "relative_intensity": 0, "raman_active": true, "kinetic_energy": "O 50%, Rb 37%"}, {"frequency_cm-1": 75, "symmetry": "A″ (∥ b)", "relative_intensity": 0, "raman_active": true, "kinetic_energy": "Rb 60%, O 36%"}, {"frequency_cm-1": 88, "symmetry": "A′ (⊥ b)", "relative_intensity": 0, "raman_active": true, "kinetic_energy": "Rb 44%, O 43%"}, {"frequency_cm-1": 91, "symmetry": "A″ (∥ b)", "relative_intensity": 0, "raman_active": true, "kinetic_energy": "Rb 62%, O 28%"}, {"frequency_cm-1": 94, "symmetry": "A″ (∥ b)", "relative_intensity": 0, "raman_active": true, "kinetic_energy": "Rb 46%, O 34%"}, {"frequency_cm-1": 95, "symmetry": "A′ (⊥ b)", "relative_intensity": 0, "raman_active": true, "kinetic_energy": "Rb 54%, O 27%"}, {"frequency_cm-1": 98, "symmetry": "A″ (∥ b)", "relative_intensity": 0, "raman_active": true, "kinetic_energy": "Rb 48%, O 29%, Se 19%"}, {"frequency_cm-1": 101, "symmetry": "A′ (⊥ b)", "relative_intensity": 0, "raman_active": true, "kinetic_energy": "Rb 44%, O 37%"}, {"frequency_cm-1": 102, "symmetry": "A′ (⊥ b)", "relative_intensity": 0, "raman_active": true, "kinetic_energy": "O 54%, Rb 33%"}, {"frequency_cm-1": 105, "symmetry": "A″ (∥ b)", "relative_intensity": 0, "raman_active": true, "kinetic_energy": "O 42%, Rb 42%"}, {"frequency_cm-1": 111, "symmetry": "A′ (⊥ b)", "relative_intensity": 0, "raman_active": true, "kinetic_energy": "O 63%, Rb 26%"}, {"frequency_cm-1": 117, "symmetry": "A″ (∥ b)", "relative_intensity": 0, "raman_active": true, "kinetic_energy": "O 54%, Rb 28%"}, {"frequency_cm-1": 123, "symmetry": "A′ (⊥ b)", "relative_intensity": 0, "raman_active": true, "kinetic_energy": "O 63%, Rb 16%"}, {"frequency_cm-1": 124, "symmetry": "A″ (∥ b)", "relative_intensity": 0, "raman_active": true, "kinetic_energy": "O 78%"}, {"frequency_cm-1": 133, "symmetry": "A″ (∥ b)", "relative_intensity": 0, "raman_active": true, "kinetic_energy": "O 81%"}, {"frequency_cm-1": 133, "symmetry": "A′ (⊥ b)", "relative_intensity": 0, "raman_active": true, "kinetic_energy": "O 72%"}, {"frequency_cm-1": 144, "symmetry": "A′ (⊥ b)", "relative_intensity": 0, "raman_active": true, "kinetic_energy": "O 86%"}, {"frequency_cm-1": 147, "symmetry": "A″ (∥ b)", "relative_intensity": 0, "raman_active": true, "kinetic_energy": "O 82%"}, {"frequency_cm-1": 155, "symmetry": "A′ (⊥ b)", "relative_intensity": 0, "raman_active": true, "kinetic_energy": "O 92%", "motion": "turns SeO₄ groups"}, {"frequency_cm-1": 194, "symmetry": "A″ (∥ b)", "relative_intensity": 2, "raman_active": true, "kinetic_energy": "O 74%"}, {"frequency_cm-1": 200, "symmetry": "A′ (⊥ b)", "relative_intensity": 0, "raman_active": true, "kinetic_energy": "O 69%"}, {"frequency_cm-1": 200, "symmetry": "A″ (∥ b)", "relative_intensity": 0, "raman_active": true, "kinetic_energy": "O 92%", "motion": "turns SeO₄ groups"}, {"frequency_cm-1": 223, "symmetry": "A″ (∥ b)", "relative_intensity": 0, "raman_active": true, "kinetic_energy": "O 83%"}, {"frequency_cm-1": 248, "symmetry": "A′ (⊥ b)", "relative_intensity": 0, "raman_active": true, "kinetic_energy": "O 93%"}, {"frequency_cm-1": 324, "symmetry": "A″ (∥ b)", "relative_intensity": 0, "raman_active": true, "kinetic_energy": "O 98%", "motion": "bends SeO₄ groups"}, {"frequency_cm-1": 327, "symmetry": "A′ (⊥ b)", "relative_intensity": 0, "raman_active": true, "kinetic_energy": "O 98%", "motion": "bends SeO₄ groups"}, {"frequency_cm-1": 338, "symmetry": "A″ (∥ b)", "relative_intensity": 0, "raman_active": true, "kinetic_energy": "O 97%", "motion": "bends H₃PO₄ groups"}, {"frequency_cm-1": 340, "symmetry": "A′ (⊥ b)", "relative_intensity": 0, "raman_active": true, "kinetic_energy": "O 96%", "motion": "bends SeO₄ groups"}, {"frequency_cm-1": 354, "symmetry": "A′ (⊥ b)", "relative_intensity": 0, "raman_active": true, "kinetic_energy": "O 90%", "motion": "bends H₃PO₄ groups"}, {"frequency_cm-1": 366, "symmetry": "A″ (∥ b)", "relative_intensity": 0, "raman_active": true, "kinetic_energy": "O 91%", "motion": "bends SeO₄ groups"}, {"frequency_cm-1": 377, "symmetry": "A′ (⊥ b)", "relative_intensity": 2, "raman_active": true, "kinetic_energy": "O 79%, Se 18%", "motion": "bends SeO₄ groups"}, {"frequency_cm-1": 384, "symmetry": "A″ (∥ b)", "relative_intensity": 2, "raman_active": true, "kinetic_energy": "O 79%, Se 17%", "motion": "bends SeO₄ groups"}, {"frequency_cm-1": 400, "symmetry": "A′ (⊥ b)", "relative_intensity": 0, "raman_active": true, "kinetic_energy": "O 83%", "motion": "bends SeO₄ groups"}, {"frequency_cm-1": 410, "symmetry": "A″ (∥ b)", "relative_intensity": 2, "raman_active": true, "kinetic_energy": "O 88%"}, {"frequency_cm-1": 430, "symmetry": "A″ (∥ b)", "relative_intensity": 2, "raman_active": true, "kinetic_energy": "O 79%", "motion": "bends SeO₄ groups"}, {"frequency_cm-1": 434, "symmetry": "A′ (⊥ b)", "relative_intensity": 2, "raman_active": true, "kinetic_energy": "O 82%", "motion": "bends SeO₄ groups"}, {"frequency_cm-1": 443, "symmetry": "A′ (⊥ b)", "relative_intensity": 3, "raman_active": true, "kinetic_energy": "O 84%", "motion": "bends SeO₄ groups"}, {"frequency_cm-1": 444, "symmetry": "A″ (∥ b)", "relative_intensity": 1, "raman_active": true, "kinetic_energy": "O 84%", "motion": "bends SeO₄ groups"}, {"frequency_cm-1": 484, "symmetry": "A′ (⊥ b)", "relative_intensity": 3, "raman_active": true, "kinetic_energy": "O 70%, P 27%", "motion": "bends H₃PO₄ groups"}, {"frequency_cm-1": 496, "symmetry": "A″ (∥ b)", "relative_intensity": 0, "raman_active": true, "kinetic_energy": "O 73%, P 25%", "motion": "bends H₃PO₄ groups"}, {"frequency_cm-1": 498, "symmetry": "A′ (⊥ b)", "relative_intensity": 0, "raman_active": true, "kinetic_energy": "O 77%, P 19%", "motion": "bends H₃PO₄ groups"}, {"frequency_cm-1": 509, "symmetry": "A″ (∥ b)", "relative_intensity": 2, "raman_active": true, "kinetic_energy": "O 79%, P 16%", "motion": "bends H₃PO₄ groups"}, {"frequency_cm-1": 513, "symmetry": "A′ (⊥ b)", "relative_intensity": 0, "raman_active": true, "kinetic_energy": "O 75%, P 18%", "motion": "bends H₃PO₄ groups"}, {"frequency_cm-1": 520, "symmetry": "A″ (∥ b)", "relative_intensity": 1, "raman_active": true, "kinetic_energy": "O 77%, P 16%", "motion": "bends H₃PO₄ groups"}, {"frequency_cm-1": 799, "symmetry": "A′ (⊥ b)", "relative_intensity": 7, "raman_active": true, "kinetic_energy": "O 79%, Se 19%", "motion": "stretches Se–O antisymmetrically"}, {"frequency_cm-1": 811, "symmetry": "A″ (∥ b)", "relative_intensity": 7, "raman_active": true, "kinetic_energy": "O 81%, Se 17%", "motion": "stretches Se–O antisymmetrically"}, {"frequency_cm-1": 818, "symmetry": "A′ (⊥ b)", "relative_intensity": 3, "raman_active": true, "kinetic_energy": "O 81%, Se 18%", "motion": "stretches Se–O antisymmetrically"}, {"frequency_cm-1": 820, "symmetry": "A″ (∥ b)", "relative_intensity": 0, "raman_active": true, "kinetic_energy": "O 87%", "motion": "stretches Se–O"}, {"frequency_cm-1": 825, "symmetry": "A′ (⊥ b)", "relative_intensity": 2, "raman_active": true, "kinetic_energy": "O 89%", "motion": "stretches Se–O"}, {"frequency_cm-1": 831, "symmetry": "A″ (∥ b)", "relative_intensity": 7, "raman_active": true, "kinetic_energy": "O 77%, Se 18%", "motion": "stretches Se–O antisymmetrically"}, {"frequency_cm-1": 878, "symmetry": "A′ (⊥ b)", "relative_intensity": 0, "raman_active": true, "kinetic_energy": "O 91%", "motion": "stretches P–O symmetrically"}, {"frequency_cm-1": 879, "symmetry": "A″ (∥ b)", "relative_intensity": 0, "raman_active": true, "kinetic_energy": "O 92%", "motion": "stretches P–O symmetrically"}, {"frequency_cm-1": 893, "symmetry": "A″ (∥ b)", "relative_intensity": 0, "raman_active": true, "kinetic_energy": "H 77%, O 19%", "motion": "bends H₃PO₄ groups"}, {"frequency_cm-1": 895, "symmetry": "A′ (⊥ b)", "relative_intensity": 0, "raman_active": true, "kinetic_energy": "H 76%, O 20%", "motion": "bends H₃PO₄ groups"}, {"frequency_cm-1": 903, "symmetry": "A′ (⊥ b)", "relative_intensity": 3, "raman_active": true, "kinetic_energy": "O 65%, H 21%", "motion": "stretches Se–O antisymmetrically"}, {"frequency_cm-1": 908, "symmetry": "A″ (∥ b)", "relative_intensity": 4, "raman_active": true, "kinetic_energy": "O 64%, H 22%", "motion": "stretches Se–O antisymmetrically"}, {"frequency_cm-1": 966, "symmetry": "A′ (⊥ b)", "relative_intensity": 2, "raman_active": true, "kinetic_energy": "H 85%", "motion": "bends H₃PO₄ groups"}, {"frequency_cm-1": 973, "symmetry": "A″ (∥ b)", "relative_intensity": 0, "raman_active": true, "kinetic_energy": "H 87%", "motion": "bends H₃PO₄ groups"}, {"frequency_cm-1": 978, "symmetry": "A′ (⊥ b)", "relative_intensity": 7, "raman_active": true, "kinetic_energy": "O 59%, P 38%", "motion": "stretches P–O antisymmetrically"}, {"frequency_cm-1": 995, "symmetry": "A″ (∥ b)", "relative_intensity": 0, "raman_active": true, "kinetic_energy": "O 53%, P 36%", "motion": "stretches P–O antisymmetrically"}, {"frequency_cm-1": 999, "symmetry": "A′ (⊥ b)", "relative_intensity": 5, "raman_active": true, "kinetic_energy": "O 57%, P 33%", "motion": "stretches P–O antisymmetrically"}, {"frequency_cm-1": 1006, "symmetry": "A″ (∥ b)", "relative_intensity": 3, "raman_active": true, "kinetic_energy": "O 57%, P 35%", "motion": "stretches P–O antisymmetrically"}, {"frequency_cm-1": 1044, "symmetry": "A′ (⊥ b)", "relative_intensity": 2, "raman_active": true, "kinetic_energy": "H 94%", "motion": "bends H₃PO₄ groups"}, {"frequency_cm-1": 1048, "symmetry": "A″ (∥ b)", "relative_intensity": 0, "raman_active": true, "kinetic_energy": "H 84%", "motion": "bends H₃PO₄ groups"}, {"frequency_cm-1": 1201, "symmetry": "A′ (⊥ b)", "relative_intensity": 4, "raman_active": true, "kinetic_energy": "O 48%, H 26%, P 26%", "motion": "stretches P–O"}, {"frequency_cm-1": 1207, "symmetry": "A″ (∥ b)", "relative_intensity": 4, "raman_active": true, "kinetic_energy": "O 46%, H 29%, P 24%", "motion": "stretches P–O"}, {"frequency_cm-1": 1253, "symmetry": "A″ (∥ b)", "relative_intensity": 0, "raman_active": true, "kinetic_energy": "H 89%", "motion": "bends H₃PO₄ groups"}, {"frequency_cm-1": 1253, "symmetry": "A′ (⊥ b)", "relative_intensity": 1, "raman_active": true, "kinetic_energy": "H 87%", "motion": "bends H₃PO₄ groups"}, {"frequency_cm-1": 1278, "symmetry": "A′ (⊥ b)", "relative_intensity": 4, "raman_active": true, "kinetic_energy": "H 84%", "motion": "bends H₃PO₄ groups"}, {"frequency_cm-1": 1282, "symmetry": "A″ (∥ b)", "relative_intensity": 0, "raman_active": true, "kinetic_energy": "H 80%", "motion": "bends H₃PO₄ groups"}, {"frequency_cm-1": 1319, "symmetry": "A′ (⊥ b)", "relative_intensity": 2, "raman_active": true, "kinetic_energy": "H 86%", "motion": "bends H₃PO₄ groups"}, {"frequency_cm-1": 1320, "symmetry": "A″ (∥ b)", "relative_intensity": 1, "raman_active": true, "kinetic_energy": "H 84%", "motion": "bends H₃PO₄ groups"}, {"frequency_cm-1": 2399, "symmetry": "A′ (⊥ b)", "relative_intensity": 12, "raman_active": true, "kinetic_energy": "H 91%", "motion": "stretches O–H"}, {"frequency_cm-1": 2408, "symmetry": "A″ (∥ b)", "relative_intensity": 100, "raman_active": true, "kinetic_energy": "H 91%", "motion": "stretches O–H"}, {"frequency_cm-1": 2551, "symmetry": "A′ (⊥ b)", "relative_intensity": 45, "raman_active": true, "kinetic_energy": "H 92%", "motion": "stretches O–H"}, {"frequency_cm-1": 2577, "symmetry": "A″ (∥ b)", "relative_intensity": 11, "raman_active": true, "kinetic_energy": "H 92%", "motion": "stretches O–H"}, {"frequency_cm-1": 2711, "symmetry": "A″ (∥ b)", "relative_intensity": 40, "raman_active": true, "kinetic_energy": "H 93%", "motion": "stretches O–H"}, {"frequency_cm-1": 2751, "symmetry": "A′ (⊥ b)", "relative_intensity": 17, "raman_active": true, "kinetic_energy": "H 93%", "motion": "stretches O–H"}]}, "structure": {"cell": {"a": 7.478, "b": 7.7, "c": 9.683, "beta": 128.17}, "sites": [["Rb", "2a", 0, 0.0689, 0], ["Rb", "2a", 0.2165, 0.4373, 0.436], ["H", "2a", 0.5089, 0.3417, 0.8344], ["H", "2a", 0.6421, 0.2626, 0.2519], ["H", "2a", 0.7306, 0.2267, 0.6061], ["P", "2a", 0.762, 0.4449, 0.4727], ["Se", "2a", 0.469, 0.0626, 0.9695], ["O", "2a", 0.2641, 0.0791, 0.3829], ["O", "2a", 0.4327, 0.2181, 0.0687], ["O", "2a", 0.4662, 0.1527, 0.8125], ["O", "2a", 0.5202, 0.4756, 0.8333], ["O", "2a", 0.7202, 0.0285, 0.6138], ["O", "2a", 0.7846, 0.2935, 0.3761], ["O", "2a", 0.7589, 0.3571, 0.618], ["O", "2a", 0.9509, 0.4282, 0.0537]], "relaxed_in": "r²SCAN", "starting_structure": "a calculated one from the Materials Project"}, "ground_state": {"method": "r²SCAN", "program": "dft", "energy_above_hull_meV_per_atom": 0, "magnetic_order": "none"}, "notes_on_the_results": {"notes": ["The Born charges, as means over directions and each element's atoms, are 1.25 for Rb, 0.89 for H, 3.20 for P, 3.10 for Se and −1.43 for O. A line's dipole needn't follow from the mean Born charges, since their principal values run from 0.20 to 2.24 for H and from −2.56 to −0.81 for O.", "The lowest vibration at Γ, at 23 cm⁻¹, is too near zero to tell whether the crystal would distort.", "A proton lies in a short hydrogen bond, which harmonic vibrations describe poorly.", "The remaining notes are on the crystal's structure and ground state.", "Learned potentials relaxed some other structures of this formula and put them higher, and DFT didn't calculate them, so one may still be lower."]}, "run_times": {"this_property": ["r²SCAN DFPT Γ-point phonons, permittivity and Born charges with their ground state (30 atoms, 3×3×3 k-mesh, further k-points of its own for the field's response): 55 s on 16 vCPUs (AMD EPYC)."]}}